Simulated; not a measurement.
{"formula": "Mg3IrCu2", "space_group": "P-3m1", "property": "electric field gradients and quadrupole couplings", "method": {"name": "r²SCAN", "program": "dft", "known_error": "These runs use's own PAW data, which differ from the ground state's."}, "notes": ["The gradients are for atoms at rest. Vzz is the tensor's principal value of largest size. A coupling is the size of eQVzz/h, for the isotope's tabulated quadrupole moment Q (Stone, IAEA, INDC(NDS)-0833, 2021). A site's number counts its element's sites in the structure's order.", "Spin–orbit coupling is left out, which can move the gradients at and beside Ir. In our tests it moved some heavy elements' by next to nothing, and Bi's in Bi₂Se₃ by over half."], "caution": "Some of these results are doubtful; see the notes after them.", "values": {"sites": {"Mg1": {"Vzz_1e21_V_per_m2": 1.04, "asymmetry": 0.0, "isotope": "25Mg", "quadrupole_coupling_size_MHz": 5.0, "highest_NQR_line_MHz": 1.5}, "Mg2": {"Vzz_1e21_V_per_m2": -0.02}, "Mg3": {"Vzz_1e21_V_per_m2": -1.06, "asymmetry": 0.0, "isotope": "25Mg", "quadrupole_coupling_size_MHz": 5.08, "highest_NQR_line_MHz": 1.52}, "Ir": {"Vzz_1e21_V_per_m2": -2.87, "asymmetry": 0.0, "Vzz_axis": "along c (towards a neighbouring Mg)", "isotope": "191Ir", "quadrupole_coupling_size_MHz": 56.7, "highest_NQR_line_MHz": 28.3}, "Cu1": {"Vzz_1e21_V_per_m2": 0.11, "asymmetry": 0.0, "isotope": "63Cu", "quadrupole_coupling_size_MHz": 0.587, "highest_NQR_line_MHz": 0.293}, "Cu2": {"Vzz_1e21_V_per_m2": 1.01, "asymmetry": 0.0, "isotope": "63Cu", "quadrupole_coupling_size_MHz": 5.39, "highest_NQR_line_MHz": 2.69}, "Cu3": {"Vzz_1e21_V_per_m2": -0.23, "asymmetry": 0.0, "isotope": "63Cu", "quadrupole_coupling_size_MHz": 1.21, "highest_NQR_line_MHz": 0.606}}}, "structure": {"cell": {"a": 4.386, "c": 10.772}, "sites": [["Mg", "2c", 0, 0, 0.2476], ["Mg", "2d", "1/3", "2/3", 0.082], ["Mg", "2d", "1/3", "2/3", 0.5834], ["Ir", "2d", "1/3", "2/3", 0.8319], ["Cu", "1a", 0, 0, 0], ["Cu", "1b", 0, 0, 0.5], ["Cu", "2d", "1/3", "2/3", 0.3263]], "relaxed_in": "r²SCAN", "starting_structure": "a calculated one from the Alexandria database"}, "ground_state": {"method": "r²SCAN", "program": "dft", "energy_above_hull_meV_per_atom": 58, "magnetic_order": "none"}, "notes_on_the_results": {"notes": ["At Ir, a coarser mesh of k-points changes the gradient by 18%.", "By Löwdin's projections in the DFT code, Ir's d orbitals hold 8.78 electrons, and dxy + dx²−y² − (dxz + dyz)/2 − dz² is 0.00, with z along the axis of Vzz. These counts move charge from anions to cations, so they compare only between sites with like neighbours, and to about 0.03 electron. A positive imbalance makes Vzz more positive, but uneven p orbitals, which aren't counted, often outweigh it.", "The gradient at Ir is less sure than the known error says.", "At Mg1, Mg2, Mg3, Cu1, Cu2 and Cu3, a coarser mesh of k-points may change the gradient by up to a quarter, or by 0.04 × 10²¹ V/m² where it is small.", "At Mg2 the asymmetry comes out as 0.00, and 25Mg's coupling and highest NQR line as 0.082 and 0.025 MHz. Only Vzz is given as a value, and it shows only that the gradient is near zero, since in a metal so small a one may be mostly the k-mesh's noise."]}, "run_times": {"this_property": ["r²SCAN single point with electric field gradients (12 atoms, 1,125 k-points): 51 s on 4 vCPUs (Intel Xeon).", "r²SCAN single point with electric field gradients on a coarser k-mesh as a check (12 atoms, 605 k-points): 54 s on 4 vCPUs (Intel Xeon).", "r²SCAN single point (12 atoms, 605 k-points): 28 s on 4 vCPUs (AMD EPYC).", "Together these used 8.9 vCPU-minutes."]}}